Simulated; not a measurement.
{"formula": "Ca12Al14O33", "space_group": "I-4", "property": "the optical frequencies, with the atoms that move in each", "method": {"name": "lattice dynamics at Γ, starting from the crystal as relaxed in AM05", "program": "VASP 6.6.1", "run_in": "AM05", "as_run": ["VASP calculated the vibrations at Γ from displacements in AM05, for the relaxed crystal."], "in_general": "The harmonic frequencies at the zone centre of the primitive cell are calculated in the ground state's own method and magnetic order, for a metal or an insulator. They leave out the longitudinal shift, anharmonicity and the rest of the zone, so they can't show that a crystal is stable. Against 15 or more crystals' measurements, r²SCAN's and HSE06's highest frequency was typically 2 or 3% off, more if soft. Our DFT code gives the force constants, or VASP the forces on displaced atoms, from which our own scripts take them. The scripts impose the crystal's symmetry and the acoustic sum rule, and find the modes.", "caveats": ["The real crystal has an extra oxide ion in a sixth of its cages, at random. This is an ordered model of it."]}, "notes": ["VASP calculated the vibrations at Γ from displacements in AM05, for the relaxed crystal."], "values": {"lowest_optical_vibration_at_Γ_in_cm⁻¹": 32, "highest_vibration_at_Γ_without_the_longitudinal_shift_in_cm⁻¹": 911}, "structure": {"cell": {"a": 12.023, "c": 11.921}, "sites": [["Ca", "4e", 0, 0, 0.3232], ["Ca", "4f", 0, 0.5, 0.5132], ["Ca", "8g", 0.1126, 0.247, 0.1234], ["Ca", "8g", 0.1346, 0.7532, 0.6235], ["Al", "2a", 0, 0, 0], ["Al", "2c", 0, 0.5, 0.25], ["Al", "8g", 0.0169, 0.7694, 0.8571], ["Al", "8g", 0.0178, 0.7305, 0.3929], ["Al", "8g", 0.1257, 0.2502, 0.6258], ["O", "2b", 0, 0, 0.5], ["O", "8g", 0.0346, 0.191, 0.7231], ["O", "8g", 0.0364, 0.3092, 0.526], ["O", "8g", 0.0585, 0.597, 0.3416], ["O", "8g", 0.0613, 0.8934, 0.9211], ["O", "8g", 0.0673, 0.3183, 0.9369], ["O", "8g", 0.0703, 0.1937, 0.3074], ["O", "8g", 0.148, 0.7121, 0.8151], ["O", "8g", 0.1536, 0.7794, 0.4283]], "relaxed_in": "AM05", "starting_structure": "a calculated one from the Alexandria database"}, "notes_on_the_results": {"notes": ["Optical vibrations at Γ in cm⁻¹, each with the element that has the largest share of its kinetic energy: 32 (×2, 80% O), 74 (72% Ca), 76 (×2, 73% O), 103 (47% O), 120 (×2, 51% O), 131 (56% O), 132 (×2, 54% Ca), 138 (55% Ca), 142 (68% Ca), 146 (×2, 59% Ca), 150 (57% Ca), 151 (×2, 43% O), 151 (53% Ca), 154 (59% Ca), 156 (54% O), 159 (×2, 76% Ca), 167 (59% Ca), 168 (58% Ca), 169 (×2, 45% Ca), 170 (59% Ca), 175 (×2, 57% Ca), 175 (45% Ca), 179 (73% Ca), 179 (54% Ca), 179 (51% O), 185 (×2, 50% Ca), 197 (×2, 65% Ca), 198 (53% O), 201 (53% O), 207 (×2, 47% O), 212 (48% Ca), 216 (×2, 52% O), 226 (49% O), 229 (×2, 49% O), 230 (68% O), 231 (51% O), 238 (68% O), 239 (×2, 54% Ca), 240 (48% O), 245 (54% Ca), 248 (×2, 58% O), 249 (68% Ca), 252 (47% Ca), 255 (×2, 56% Ca), 257 (58% O), 262 (64% O), 262 (×2, 59% O), 266 (65% O), 266 (62% O), 268 (×2, 61% O), 274 (44% O), 281 (×2, 55% O), 284 (58% O), 285 (64% O), 292 (68% O), 296 (×2, 62% O), 300 (78% O), 304 (×2, 68% O), 304 (81% O), 311 (80% O), 321 (85% O), 328 (×2, 54% O), 332 (71% O), 336 (48% O), 337 (×2, 48% O), 340 (47% O), 347 (×2, 53% O), 348 (66% O), 366 (68% O), 369 (×2, 75% O), 376 (79% O), 376 (77% O), 386 (×2, 61% O), 390 (80% O), 396 (69% O), 397 (75% O), 398 (×2, 76% O), 403 (68% O), 405 (×2, 75% O), 410 (75% O), 421 (76% O), 424 (×2, 78% O), 426 (75% O), 428 (81% O), 433 (61% O), 441 (×2, 60% O), 492 (×2, 58% O), 501 (62% O), 504 (71% O), 507 (60% O), 527 (61% O), 551 (68% O), 559 (×2, 61% O), 562 (61% O), 563 (55% Al), 573 (×2, 50% Al), 583 (60% O), 591 (×2, 64% Al), 595 (54% Al), 605 (×2, 68% Al), 607 (53% Al), 617 (63% Al), 620 (71% Al), 626 (56% Al), 637 (×2, 63% Al), 752 (71% O), 762 (×2, 58% O), 764 (58% O), 795 (62% O), 796 (×2, 66% O), 800 (75% O), 805 (×2, 71% O), 806 (74% O), 819 (×2, 74% O), 825 (73% O), 835 (72% O), 835 (56% O), 835 (×2, 72% O), 836 (71% O), 857 (79% O), 863 (84% O), 865 (×2, 77% O), 866 (85% O), 873 (85% O), 877 (×2, 81% O), 894 (81% O), 897 (76% O), 907 (×2, 75% O), 911 (74% O). In a polar crystal these are the transverse frequencies.", "Each element's frequency in cm⁻¹, if one of its atoms moved in every primitive cell, all in step, with the other atoms held, as a root mean square over sites and directions: Ca 226, Al 534 and O 510. The root mean square of all the frequencies at Γ, with the three acoustic ones as zero, is 473 cm⁻¹."]}, "run_times": {"this_calculation": ["VASP, AM05 forces in one displaced cell for Γ phonons, 90 runs (59 atoms, 3×3×3 k-mesh): 9.8 to 42 min each on 16 vCPUs, summing to 31 h."]}}